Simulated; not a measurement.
{"formula": "Pb3O(BO3)F", "space_group": "Pbcm", "property": "electric field gradients and quadrupole couplings", "method": {"name": "r²SCAN+rVV10", "program": "dft", "known_error": "In our tests on 74 crystals, 83 quadrupole couplings of various elements lay typically 10% from the measured ones, and within 25% four times in five, though small ones can be far off."}, "notes": ["The gradients are for atoms at rest. Vzz is the tensor's principal value of largest size. A coupling is the size of eQVzz/h, for the isotope's tabulated quadrupole moment Q (Stone, IAEA, INDC(NDS)-0833, 2021). A site's number counts its element's sites in the structure's order.", "Spin–orbit coupling is left out, which can move the gradients at and beside Pb. In our tests it moved some heavy elements' by next to nothing, and Bi's in Bi₂Se₃ by over half.", "We haven't compared a gradient at Pb1 and Pb2 with measurement, so the known error doesn't cover it.", "The remaining notes are on the crystal's structure and ground state.", "The gap in r²SCAN+rVV10 is typically 20 to 30% too narrow, by our tests.", "With spin–orbit coupling a gap in r²SCAN+rVV10 is usually too narrow, so it needn't be nearer the real one than the gap without."], "caution": "The crystal's structure or ground state is in some doubt; see the notes after the results.", "structure": {"cell": {"a": 7.541, "b": 6.449, "c": 11.978}, "sites": [["Pb", "4d", 0.1105, 0.0579, 0.25], ["Pb", "8e", 0.3349, 0.5326, 0.1052], ["B", "4c", 0.0237, 0.25, 0], ["O", "4c", 0.2066, 0.25, 0], ["O", "4d", 0.1907, 0.418, 0.25], ["O", "8e", 0.0671, 0.7047, 0.097], ["F", "4d", 0.4324, 0.7978, 0.25]], "relaxed_in": "r²SCAN+rVV10", "starting_structure": "a calculated one from the Materials Project"}, "values": {"sites": {"Pb1": {"Vzz_1e21_V_per_m2": 18.4, "asymmetry": 0.29}, "Pb2": {"Vzz_1e21_V_per_m2": -54.2, "asymmetry": 0.12}, "B": {"Vzz_1e21_V_per_m2": 2.66, "asymmetry": 0.03, "Vzz_axis": "at 89° to its shortest bond (to O)", "isotope": "11B", "quadrupole_coupling_size_MHz": 2.61, "highest_NQR_line_MHz": 1.3}, "O1": {"Vzz_1e21_V_per_m2": -7.39, "asymmetry": 0.08, "isotope": "17O", "quadrupole_coupling_size_MHz": 4.58, "highest_NQR_line_MHz": 1.37}, "O2": {"Vzz_1e21_V_per_m2": -4.02, "asymmetry": 0.08, "isotope": "17O", "quadrupole_coupling_size_MHz": 2.49, "highest_NQR_line_MHz": 0.745}, "O3": {"Vzz_1e21_V_per_m2": 4.15, "asymmetry": 0.56, "isotope": "17O", "quadrupole_coupling_size_MHz": 2.57, "highest_NQR_line_MHz": 0.73}, "F": {"Vzz_1e21_V_per_m2": -3.23, "asymmetry": 0.28}}}, "ground_state": {"method": "r²SCAN+rVV10", "program": "dft", "energy_above_hull_meV_per_atom": 4, "magnetic_order": "none"}, "notes_on_the_results": {"notes": ["Among the atoms of B, Vzz lies along 2 different directions.", "By Löwdin's projections, B's p orbital along the axis of Vzz holds 0.54 electrons, and the two across it 0.64 each on average. These counts move charge from anions to cations, so they compare only between sites with like neighbours, and to about 0.03 electron. In our tests an imbalance of under 0.2 electron followed the gradient poorly.", "The remaining notes are on the crystal's structure and ground state.", "The ground state's band edges weren't searched for again with spin–orbit coupling, so its gap with that may be too wide."]}, "run_times": {"this_property": ["r²SCAN+rVV10 single point with electric field gradients (36 atoms, 90 k-points): 22 s on 16 vCPUs (AMD EPYC).", "r²SCAN+rVV10 single point (36 atoms, 90 k-points): 32 s on 16 vCPUs (AMD EPYC).", "Together these used 14 vCPU-minutes."]}}